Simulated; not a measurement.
{"formula": "FrBiTe2", "space_group": "R-3m", "property": "spin–orbit splittings at the band edges", "method": {"name": "r²SCAN with spin–orbit coupling", "program": "dft", "known_error": "In our tests on 11 semiconductors with no atom heavier than tellurium, r²SCAN's split-off energies were typically 5% under the measured ones (in Carrier and Wei, arXiv:cond-mat/0403409), while its gaps are usually too narrow, and its spin splittings have had only one test against measurement (Sakano et al., arXiv:1205.3005)."}, "notes": ["The bands, and so the gap, were made self-consistent with spin–orbit coupling, with no atom moved.", "The crystal has an inversion, which with time reversal keeps every level twofold, so no band's spins are split.", "Coordinates of k are in the reciprocal axes of the conventional cell.", "The remaining notes are on the crystal's structure and ground state.", "Rough estimates, from structures that learned potentials relaxed, put some other structures of this formula higher, and DFT didn't calculate them.", "Nearly all the compounds of Fr from which the hull is built are copies of like elements' compounds, so a missing competing phase is likelier than usual.", "Without spin–orbit coupling, the gap in r²SCAN+rVV10 of a compound of Pb, Bi or Po can be far wider than the real one, as it is in PbTe and Bi₂Te₃.", "With spin–orbit coupling a gap in r²SCAN+rVV10 is usually too narrow, so it needn't be nearer the real one than the gap without."], "structure": {"cell": {"a": 4.584, "c": 27.202}, "sites": [["Fr", "3a", 0, 0, 0], ["Bi", "3b", 0, 0, 0.5], ["Te", "6c", 0, 0, 0.2305]], "relaxed_in": "r²SCAN+rVV10", "starting_structure": "a guess, made by putting other elements into another crystal's structure, with its cell estimated from like compounds, by learned potentials and a fit to DFT's volumes"}, "values": {"r²SCAN_gap_without_the_coupling_eV": 1.33, "r²SCAN_gap_with_the_coupling_eV": 0.64, "valence_top_at": "near k = (0, 0.18, 0.46)", "conduction_bottom_at": "zone-boundary point k = (0, 0, 1.5)", "valence_spin_splitting_meV": 0, "valence_spin_splitting_coefficient_α_eV_Å": 0, "conduction_spin_splitting_meV": 0, "conduction_spin_splitting_coefficient_α_eV_Å": 0}, "ground_state": {"method": "r²SCAN+rVV10", "program": "dft", "energy_above_hull_meV_per_atom": 0, "magnetic_order": "none"}, "notes_on_the_results": {"notes": ["Without the coupling, the conduction edge at the zone-boundary point k = (0, 0, 1.5) has three levels within 886 meV. With it, the second pair of levels there lies 1.37 eV higher than the first, and the third 1.96 eV higher. The closest fit to one threefold level has a split-off energy of 1.48 eV. That doesn't count as a value, since levels so far apart may be unrelated, and fit by chance.", "Without the coupling, the valence edge isn't a threefold level that lies clear of the other bands, so it gets no split-off energy."]}, "run_times": {"this_property": ["r²SCAN single point, 2 runs (4 atoms): 4 s (50 k-points) and 11 s (256 k-points) on 4 vCPUs (Intel Xeon).", "r²SCAN single point with band energies, 3 runs (4 atoms, 50 k-points): from 6 s (bands at 19 k-points) to 12 s (bands at 60 k-points) on 4 vCPUs (Intel Xeon), summing to 25 s.", "r²SCAN+SOC single point with band energies (4 atoms, 50 k-points, with a search for the band edges over many further k-points): 34 s on 16 vCPUs (Intel Xeon).", "Together these used 12 vCPU-minutes."]}}